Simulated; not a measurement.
{"property": "hyperfine couplings of a paramagnetic defect, as ESR and ENDOR would see them", "host": "rock-salt MgO", "formula": "MgO", "defect": "Re on a site of Mg", "symbol": "Re_Mg", "charge": 1, "spin_S": "1", "method": "Every coupling is calculated by DFT, and not measured, in the plane-wave PAW program VASP 6.6.1 (a patched build), with the tensors as in Szász, Hornos, Marsman and Gali (Phys. Rev. B 88, 075202). Each is under its method's name: the screened hybrid HSE06; DD-PBE0, an unscreened hybrid with a share of 1/ε∞ = 0.333 of exact exchange (with ε∞ from r²SCAN in our DFT code); the meta-GGA r²SCAN; or the GGA PBEsol. With less exact exchange a trapped carrier tends to spread further. The cell has 160 sites, on r²SCAN's lattice from our DFT code, with the Γ point alone, a cutoff of 405 eV and the PAW files Mg_pv, O and Re_pv. The starting structure and the spin came from an earlier search over sites, shapes and spins, in r²SCAN and HSE06 in our DFT code. HSE06 relaxed it at that spin, aiming at forces under 0.05 eV/Å. Each method was then made self-consistent at that one structure and spin, from HSE06's orbitals. The contact term includes VASP's perturbative term for the core's polarisation at O and Re, which VASP finds with a GGA's potential in every method. It leaves out the frozen core's polarisation at Mg. No quadrupole coupling is given for Re, as the field gradient there depends too much on the PAW file or on spin–orbit coupling. No zero-field splitting is given, since this method can't give one for spins on heavier atoms or on separate anions. The calculation is scalar-relativistic, with no spin–orbit coupling, and so has no g shift and no orbital term. It has no vibrations either. Nuclear spins, moments and abundances are from EasySpin's table, after Stone (IAEA INDC(NDS)-0658 and 0650).", "lab_check": "For transition-metal guests' own nuclei, the method missed its check against 28 measured couplings: HSE06's median error in a coupling's size was 39%, with 8 within 30%. DD-PBE0's was 39%, r²SCAN's 51% and PBEsol's 48%. Even the 16 d³ and d⁵ ions of V to Fe, which have little orbital moment, were all too small in size in HSE06, by 30 to 57%. The 5 d⁷ and d⁸ ions of Co, Ni and Cu, whose orbital term is left out, were all too large, by 15 to 216%. For nuclei other than transition-metal guests' own, the method passed its check against 73 measured couplings of 45 centres: HSE06's median error in a coupling's size was 7%, with 65 within 30%. DD-PBE0's was 7%, r²SCAN's 10% and PBEsol's 19%. HSE06's median error in 16 measured quadrupole couplings' sizes was 8%, and 58 of 71 centres had the point group of their source's model. Signs weren't checked, and many of the measured values were read from abstracts or from others' tables. Another 8 measured centres have no finished calculation.", "known_error": "In tests in HSE06 on a few centres, the largest coupling of the atom with the most spin changed by up to 7% in a cell twice as large (5 centres, in SiC, AlN, Si₃N₄ and HfO₂), by up to 3% with a higher cutoff and finer grids (9 centres), and by under 1% when relaxed further (10). In the first two of those tests, weaker couplings changed by up to 11% and 6%. All of those were at the Γ point. For five more centres in smaller cells of InGaZnO₄, In₂O₃ and ZnO, three of them at a mean-value point, the higher cutoff and finer grids changed none by over 4%. In narrower gaps the spin reaches further, and the errors are larger: for Se⁺ in Si, in PBEsol, 512 sites on a mesh changed the nearest Si's coupling by about 20%, and a weaker one by over a factor of two. Each PAW file was tested on a few small radicals or free ions, against all-electron X2C in PySCF in the same functional, with the coupling's operator by our own code. Each isotope below has VASP's error in a for the worst test with s-like spin, and for the worst with pure p or d spin, whose a comes from polarisation alone, where there was such a test. Those errors are percentages of the all-electron HSE06 value, and a positive one lies on the side away from zero. With p or d spin, much of r²SCAN's and PBEsol's difference from HSE06 in a is this error in the core's treatment, so b and the atoms' spins compare the functionals more fairly. The field gradients weren't tested in that way. Quadrupole couplings of B, Zn, Ga, Ge and In may be somewhat off. Searching 47 defects again, with three times the random moves, found a state that was over 0.1 eV lower at 5 of their 154 stable charges (3%), all in oxides.", "definitions": "Couplings are for H = S·A·I, with the state's whole spin S, and include the sign of the isotope's magnetic moment. The isotropic part a is the contact term. The axial part b is half of the dipolar principal value of largest size, so an axial tensor has a + 2b along its axis and a − b across it. At g = 2, 28.0 MHz splits a line by 1 mT. Vzz is the electric field gradient's principal value of largest size, and η is |Vxx − Vyy|/|Vzz|. In the methods other than HSE06, b and Vzz are from the principal values whose axes lie nearest to HSE06's. An atom's spin is the net spin, in electrons, of all the space that is nearer to it than to any other atom, so a vacancy's is shared among its neighbours. The parts by angular momentum are those within its PAW sphere, which misses much of a diffuse orbital and can take in some of a neighbour's. Places are in Å from the defect's middle. They and the axes are in the Cartesian frame of the primitive cell below. A small v is a vacancy.", "notes": ["Spin lies in the d shell of Re. Except in high-spin d⁵ and octahedral d³, the missing orbital term can change its couplings by up to a factor of three, or even their sign.", "No a is given for Re. ", "Re's b may be too large, through its PAW file."], "structure_in_HSE06": {"in_words": "One Re lies on a 6-fold site of Mg, with 6 O at 2.06 to 2.13 Å.", "atoms_as_element_x_y_z_spin": ["Re 0.00 0.00 0.00 1.54", "O 0.00 -2.06 0.00 0.12", "O 0.00 2.06 0.00 0.12", "O 0.00 0.00 -2.13 0.04", "O 0.00 0.00 2.13 0.04", "O -2.13 0.00 0.00 0.04", "O 2.13 0.00 0.00 0.04"]}, "spin_on_all_atoms_by_element": {"HSE06": {"Mg": 0.02, "O": 0.43, "Re": 1.54}, "DD-PBE0": {"Mg": 0.02, "O": 0.42, "Re": 1.56}, "r²SCAN": {"Mg": 0.03, "O": 0.46, "Re": 1.51}, "PBEsol": {"Mg": 0.05, "O": 0.51, "Re": 1.44}}, "isotopes": {"¹⁸⁷Re": {"I": "5/2", "γ/2π_MHz/T": 9.817, "Q_barn": 2.07, "natural_abundance_percent": 62.6, "tests_on_radicals": {"with pure d spin": {"all_electron_a_in_HSE06_MHz": -1908, "VASP's_error_percent": {"HSE06": -3, "r²SCAN": 2, "PBEsol": 18}}}}, "¹⁷O": {"I": "5/2", "γ/2π_MHz/T": -5.774, "Q_barn": -0.0256, "natural_abundance_percent": 0.038, "tests_on_radicals": {"with s-like spin": {"all_electron_a_in_HSE06_MHz": -275, "VASP's_error_percent": {"HSE06": 3, "r²SCAN": 15, "PBEsol": 6}}, "with pure p spin": {"all_electron_a_in_HSE06_MHz": -58.8, "VASP's_error_percent": {"HSE06": 5, "r²SCAN": 69, "PBEsol": 19}}, "VASP's_error_in_b_in_HSE06_percent": 2}}, "²⁵Mg": {"I": "5/2", "γ/2π_MHz/T": -2.608, "Q_barn": 0.199, "natural_abundance_percent": 10.0, "tests_on_radicals": {"with s-like spin": {"all_electron_a_in_HSE06_MHz": -177, "VASP's_error_percent": {"HSE06": 0, "r²SCAN": -6, "PBEsol": 0}}, "VASP's_error_in_b_in_HSE06_percent": 1}}}, "about_the_shells": "No symmetry was imposed on the runs. The approximate point group has those of the crystal's operations that keep the nearby atoms within 0.07 Å (0.2 Å in a flexible network, if its bonds match), and the main spins and their couplings within 15%, in HSE06 or on a mesh if one was run. Spins and tensors are averaged over it, since the supercell and its k-point often have less symmetry than the defect. Where they split like nuclei by more than that, the group found is too low. A shell is the nuclei of one element that lie about as far from the defect's middle and whose principal values match within about 5% of the largest, by symmetry or by chance. Its values are their mean, and its place, neighbours and axis are those of one of them. Only the defect's own atoms, those with the most spin and the most strongly coupled are given, and none that lies nearly as close to the defect's image in the next cell. The values are for one frozen structure, whose spin can be gathered on fewer atoms than ESR finds. A real centre that hops or tunnels between like distortions shows their average, and one on another of the host's sites may differ.", "approximate_point_group": "D4h", "shells": [{"nucleus": "¹⁸⁷Re", "count": 1, "role": "the defect's own and the one with the most spin in HSE06", "place_Å": "0.00 0.00 0.00", "neighbours": "6 O at 2.06 to 2.13 Å", "spin_on_each_atom": {"HSE06": 1.544, "DD-PBE0": 1.563, "r²SCAN": 1.512, "PBEsol": 1.444}, "spin_in_its_sphere_in_HSE06": {"s": 0.016, "p": 0.013, "d": 1.557}, "axial_b_MHz": {"HSE06": 120, "DD-PBE0": 121, "r²SCAN": 107, "PBEsol": 115}, "axis_of_b_in_HSE06": "0.00 1.00 0.00"}, {"nucleus": "¹⁷O", "count": 4, "place_Å": "0.00 0.00 -2.13", "from_the_nearest_atom_with_the_most_spin_Å": 2.13, "neighbours": "5 Mg at 2.10 to 2.13 Å and 1 Re at 2.13 Å", "spin_on_each_atom": {"HSE06": 0.044, "DD-PBE0": 0.043, "r²SCAN": 0.047, "PBEsol": 0.052}, "spin_in_its_sphere_in_HSE06": {"p": 0.017}, "isotropic_a_MHz": {"HSE06": -0.57, "DD-PBE0": -0.65, "r²SCAN": -3.22, "PBEsol": -0.21}, "core's_part_of_a_in_HSE06_MHz": 1.62, "axial_b_MHz": {"HSE06": -3.47, "DD-PBE0": -3.41, "r²SCAN": -3.46, "PBEsol": -3.73}, "principal_values_in_HSE06_MHz": [-7.51, 3.35, 2.44], "axis_of_b_in_HSE06": "0.00 1.00 0.00", "quadrupole_coupling_eQVzz/h_MHz": {"HSE06": -3.22, "DD-PBE0": -3.21, "r²SCAN": -3.2, "PBEsol": -3.18}, "η_in_HSE06": 0.5}, {"nucleus": "¹⁷O", "count": 2, "place_Å": "0.00 -2.06 0.00", "from_the_nearest_atom_with_the_most_spin_Å": 2.06, "neighbours": "1 Re at 2.06 Å and 5 Mg at 2.14 to 2.17 Å", "spin_on_each_atom": {"HSE06": 0.121, "DD-PBE0": 0.118, "r²SCAN": 0.128, "PBEsol": 0.137}, "spin_in_its_sphere_in_HSE06": {"s": 0.001, "p": 0.061}, "isotropic_a_MHz": {"HSE06": -2.55, "DD-PBE0": -3.17, "r²SCAN": -8.8, "PBEsol": -0.61}, "core's_part_of_a_in_HSE06_MHz": 5.66, "axial_b_MHz": {"HSE06": 4.88, "DD-PBE0": 4.83, "r²SCAN": 4.56, "PBEsol": 4.96}, "principal_values_in_HSE06_MHz": [-7.43, -7.43, 7.2], "axis_of_b_in_HSE06": "0.00 1.00 0.00", "quadrupole_coupling_eQVzz/h_MHz": {"HSE06": -2.59, "DD-PBE0": -2.6, "r²SCAN": -2.58, "PBEsol": -2.47}, "η_in_HSE06": 0.0}, {"nucleus": "²⁵Mg", "count": 8, "place_Å": "2.14 -2.13 0.00", "from_the_nearest_atom_with_the_most_spin_Å": 3.02, "neighbours": "6 O at 2.06 to 2.15 Å", "spin_on_each_atom": {"HSE06": 0.003, "DD-PBE0": 0.002, "r²SCAN": 0.003, "PBEsol": 0.005}, "isotropic_a_MHz": {"HSE06": -0.42, "DD-PBE0": -0.32, "r²SCAN": -0.51, "PBEsol": -0.85}, "axial_b_MHz": {"HSE06": -0.15, "DD-PBE0": -0.15, "r²SCAN": -0.14, "PBEsol": -0.16}, "principal_values_in_HSE06_MHz": [-0.72, -0.27, -0.26], "axis_of_b_in_HSE06": "0.75 -0.66 0.00", "quadrupole_coupling_eQVzz/h_MHz": {"HSE06": -1.52, "DD-PBE0": -1.52, "r²SCAN": -1.57, "PBEsol": -1.51}, "η_in_HSE06": 0.9}, {"nucleus": "¹⁷O", "count": 16, "place_Å": "0.00 -4.20 2.09", "from_the_nearest_atom_with_the_most_spin_Å": 4.69, "neighbours": "6 Mg at 2.07 to 2.12 Å", "spin_on_each_atom": {"HSE06": 0.001, "DD-PBE0": 0.001, "r²SCAN": 0.001, "PBEsol": 0.001}, "spin_in_its_sphere_in_HSE06": {"p": 0.001}, "isotropic_a_MHz": {"HSE06": -0.29, "DD-PBE0": -0.28, "r²SCAN": -0.38, "PBEsol": -0.38}, "core's_part_of_a_in_HSE06_MHz": 0.05, "axial_b_MHz": {"HSE06": -0.16, "DD-PBE0": -0.15, "r²SCAN": -0.17, "PBEsol": -0.19}, "principal_values_in_HSE06_MHz": [-0.61, -0.14, -0.13], "axis_of_b_in_HSE06": "0.00 0.84 -0.55", "quadrupole_coupling_eQVzz/h_MHz": {"HSE06": -0.09, "DD-PBE0": -0.09, "r²SCAN": -0.09, "PBEsol": -0.1}}], "agreement_between_methods": {"about": "Each is against HSE06. The overlap is 1 − Σ|s − s′|/Σ(|s| + |s′|) over all atoms, and is 1 where their spins are the same. The counts and the mean are over the shells above that have a principal value of 5 MHz or more in HSE06, and the mean is of the changes' sizes, in the principal value whose axis lies nearest to that of HSE06's largest.", "DD-PBE0": {"overlap_of_the_atoms'_spins": 0.99, "shells_with_the_same_sign_of_a": "2 of 2", "same_strongest_shell": false, "mean_change_in_the_largest_principal_value_percent": 4}, "r²SCAN": {"overlap_of_the_atoms'_spins": 0.98, "shells_with_the_same_sign_of_a": "2 of 2", "same_strongest_shell": false, "mean_change_in_the_largest_principal_value_percent": 57}, "PBEsol": {"overlap_of_the_atoms'_spins": 0.95, "shells_with_the_same_sign_of_a": "2 of 2", "same_strongest_shell": false, "mean_change_in_the_largest_principal_value_percent": 14}}, "host_crystal": {"space_group": "Fm-3m", "primitive_cell_Å": ["2.1019 -2.1019 0.0000", "-2.1019 0.0000 -2.1019", "2.1019 2.1019 0.0000"], "supercell_matrix": [[1, 4, 5], [-1, -2, 3], [3, -2, -1]], "nearest_image_Å": 12.6}, "run_times": ["a rough start in PBEsol or PBEsol+U, an HSE06 relaxation, and the couplings in HSE06 and then in the three other methods, in VASP (160 atoms): 18,209 s on 16 vCPUs (AMD EPYC)."]}